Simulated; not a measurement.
{"formula": "SrAmHfTiO6", "space_group": "F-43m", "property": "Bader charges", "method": {"name": "r²SCAN+U (U = 1.4 eV on Ti), with Bader's analysis of the density", "program": "our DFT code", "known_error": "In our tests on over 100 crystals, our DFT code's and VASP's mean charges of an element differed by 0.01 e in the median, and by about 0.3 e at most, in perchlorates, where our DFT code's match a calculation with all the electrons."}, "notes": ["A Bader charge is not an oxidation state: in a salt it's usually smaller, and in an alloy it also counts how the atoms share the space.", "Our own script averages the atoms' charges, and gives any maximum of the density on a bond between two like atoms of a non-metal or metalloid to those atoms.", "Electrons between the atoms, as in an electride, count as an atom's unless the density has a maximum there.", "The values leave out spin–orbit coupling.", "The remaining notes are on the crystal's structure and ground state.", "Nearly all the compounds of Am from which the hull is built are copies of like elements' compounds, so a missing competing phase is likelier than usual.", "A partly filled 5f shell has several states in r²SCAN, and a calculation can end in one that is up to 0.1 eV per atom above the lowest, with another gap and another ranking of the magnetic orders. In our tests against measurement, r²SCAN bound trivalent americium too weakly, by about 0.8 eV for each Am atom, and tetravalent by 0.4. So it can make americium divalent where it really isn't.", "The ground state's moments on americium are the spins alone, without the orbital moments that spin–orbit coupling brings. In trivalent americium, the usual kind, the orbital moment cancels the spin, so americium may really have no moment.", "r²SCAN puts the filled 5f levels of americium too high and the empty ones too low, which can close a gap, and then makes its magnetic order unreliable.", "r²SCAN+U can choose the wrong magnetic order, or give one to a crystal that really has none."], "caution": "The crystal's structure or ground state is in some doubt; see the notes after the results.", "structure": {"cell": {"a": 8.028}, "sites": [["Sr", "4a", 0, 0, 0], ["Am", "4b", 0.5, 0.5, 0.5], ["Hf", "4c", 0.25, 0.25, 0.25], ["Ti", "4d", 0.75, 0.75, 0.75], ["O", "24g", 0.506, 0.25, 0.25]], "relaxed_in": "r²SCAN+U (U = 1.4 eV on Ti)", "starting_structure": "a guess, made by putting other elements into another crystal's structure, with its cell estimated from like compounds, by learned potentials and a fit to DFT's volumes"}, "values": {"mean_charges_e": {"Sr": 1.63, "Am": 1.68, "Hf": 2.64, "Ti": 2.36, "O": -1.39}, "mean_basin_volumes_Å3": {"Sr": 16.3, "Am": 19.7, "Hf": 9.4, "Ti": 6.7, "O": 12.9}}, "ground_state": {"method": "r²SCAN+U", "program": "our DFT code", "energy_above_hull_meV_per_atom": 54, "magnetic_order": "ferromagnetic"}, "notes_on_the_results": {"notes": ["The remaining notes are on the crystal's structure and ground state.", "The crystal comes out as a metal with its U, which suits insulators: a U favours moments, and an order of charges or orbitals that would open a gap can be missed.", "Spin–orbit coupling takes the ground state's density of states at the Fermi level from 0.07 to 0.32 per eV per atom."]}, "run_times": {"this_property": ["Our DFT code, r²SCAN+U single point with Bader charges (10 atoms, 864 k-points, spin-polarised): 74 s on 4 vCPUs (Intel Xeon)."]}}